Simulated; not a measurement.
{"formula": "ThMg2", "space_group": "Fd-3m", "property": "Bader charges", "method": {"name": "r²SCAN, with Bader's analysis of the density", "program": "our DFT code", "known_error": "In our tests on over 100 crystals, our DFT code's and VASP's mean charges of an element differed by 0.01 e in the median, and by about 0.3 e at most, in perchlorates, where our DFT code's match a calculation with all the electrons."}, "notes": ["A Bader charge is not an oxidation state: in a salt it's usually smaller, and in an alloy it also counts how the atoms share the space.", "Our own script averages the atoms' charges, and gives any maximum of the density on a bond between two like atoms of a non-metal or metalloid to those atoms.", "Electrons between the atoms, as in an electride, count as an atom's unless the density has a maximum there.", "The values leave out spin–orbit coupling."], "caution": "Some of these results are doubtful; see the notes after them.", "structure": {"origin_choice": 2, "cell": {"a": 8.556}, "sites": [["Th", "8a", 0.125, 0.125, 0.125], ["Mg", "16d", 0.5, 0.5, 0.5]], "relaxed_in": "r²SCAN", "starting_structure": "a measured one from the Crystallography Open Database"}, "values": {"mean_charges_e": {"Th": -0.33, "Mg": null}, "mean_basin_volumes_Å3": {"Th": 41.4, "Mg": 15.1}, "electrons_outside_the_atoms_per_formula_unit": null}, "ground_state": {"method": "r²SCAN", "program": "our DFT code", "energy_above_hull_meV_per_atom": 4, "magnetic_order": "none"}, "notes_on_the_results": {"notes": ["The density has maxima away from the nuclei, whose 0.74 electrons per formula unit belong to no atom.", "Some are so faint that a small change of the density could remove them. Mg has +0.54 e with them and about +0.16 without, so its charge is not settled.", "The basins leave out 8% of the cell, where the density is under 0.001 electrons per bohr³ or belongs to no atom."]}, "run_times": {"this_property": ["Our DFT code, r²SCAN single point with Bader charges (6 atoms, 8×8×8 k-mesh): 19 s on 4 vCPUs (AMD EPYC)."]}}